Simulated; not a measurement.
{"formula": "ScIrAl", "space_group": "Pnma", "property": "relaxed structure and formation energy", "method": {"name": "r²SCAN", "program": "our DFT code", "known_error": "On alloys and other crystals with few anions or none in our tests, it missed measured formation enthalpies by 0.05 eV per atom and volumes by 1.5% on average. Its competing phases and elements may have used any of our builds. Put on one zero, their energies agreed within 0.13 meV per atom in nine of ten, but about one magnetic run in fifty ended in another state."}, "notes": ["A learned potential took the relaxation's first steps, and DFT finished it. No distortion of lower symmetry was looked for, except any that an order of spins or orbitals brings, so the crystal may be unstable against one.", "The values with spin–orbit coupling rest on a further run, with no atom moved. All the others leave it out. In our tests on six compounds, our DFT code and VASP differed by 0.01 eV per atom on average in the coupling's effect on the formation energy.", "The hull is built from a list of measured and predicted phases of these elements, in the same method. Most of those were relaxed by a learned potential and then loosely by DFT, which in a few left the potential's cell as it was.", "In our tests the cohesive energies of 22 transition metals missed by 0.4 eV per atom on average, and a compound carries its elements' errors in proportion.", "The states at the Fermi level are averaged over about 0.1 eV.", "The formation energy is relative to hcp Sc (ferromagnetic in r²SCAN, unlike the real metal; the moments lower that metal by about 40 meV per Sc atom), fcc Ir and fcc Al.", "Our list of phases has no other structure of this formula, so none was compared."], "values": {"formation_energy_eV_per_atom": -1.039, "energy_above_hull_meV_per_atom": 21, "cohesive_energy_eV_per_atom": 5.95, "band_gap_eV": 0.0, "states_at_fermi_level_per_eV_per_atom": 0.54, "unenhanced_sommerfeld_coefficient_mJ_per_K2_per_mol_of_atoms": 1.27, "density_g_per_cm3": 8.58, "volume_Å3_per_atom": 17.05, "magnetic_order": "none", "formation_energy_with_spin_orbit_eV_per_atom": -1.027, "band_gap_with_spin_orbit_eV": 0.0, "states_at_fermi_level_with_spin_orbit_per_eV_per_atom": 0.51, "dimensions_of_bonding": 3, "is_polar": false, "nearest_neighbours_Å": {"Ir–Al": 2.52, "Sc–Ir": 2.72}, "neighbours": {"Sc": "5 Ir (1 at 2.72, 2 at 2.82 and 2 at 2.92 Å), 6 Al at 3.01 to 3.13 Å and 4 Sc at 3.41 Å", "Ir": "4 Al (1 at 2.52, 1 at 2.55 and 2 at 2.58 Å) and 5 Sc (1 at 2.72, 2 at 2.82 and 2 at 2.92 Å)", "Al": "4 Ir (1 at 2.52, 1 at 2.55 and 2 at 2.58 Å), 2 Al at 2.91 Å and 6 Sc at 3.01 to 3.13 Å [distorted cuboctahedron]"}, "shortest_distances_of_other_pairs_Å": {"Ir–Ir": 3.74}, "lowest_mixture_of_other_formulas": [{"formula": "Sc6Ir5Al7", "space_group": "P6_3/mcm", "share_of_atoms": 0.75, "formation_energy_eV_per_atom": -1.045, "structure_is_from": "OQMD"}, {"formula": "ScIr2Al", "space_group": "Fm-3m", "share_of_atoms": 0.167, "formation_energy_eV_per_atom": -1.095, "structure_is_from": "the Materials Project"}, {"formula": "ScIr", "space_group": "Pm-3m", "share_of_atoms": 0.083, "formation_energy_eV_per_atom": -1.122, "structure_is_from": "the Materials Project"}], "energy_above_that_mixture_meV_per_atom": 21}, "structure": {"cell": {"a": 6.43, "b": 4.163, "c": 7.641}, "sites": [["Sc", "4c", 0.0306, 0.25, 0.1748], ["Ir", "4c", 0.2588, 0.25, 0.8755], ["Al", "4c", 0.1428, 0.25, 0.5568]], "relaxed_in": "r²SCAN", "before_relaxation": {"source": "a calculated one from the Open Quantum Materials Database", "space_group": "Pnma", "cell": {"a": 6.439, "b": 4.186, "c": 7.697}, "sites": [["Sc", "4c", 0.0328, 0.25, 0.1744], ["Ir", "4c", 0.2578, 0.25, 0.8747], ["Al", "4c", 0.1436, 0.25, 0.5556]]}}, "notes_on_the_results": {"notes": ["The relaxed crystal is itself among the listed phases, one from OQMD.", "No lower state came from starting with parallel or opposed spins."]}, "run_times": {"relaxation_and_ground_state": ["The learned potential PET-MAD, first guess at the structure, which DFT may not use (12 atoms): 9 s on 4 vCPUs (AMD EPYC).", "Our DFT code, r²SCAN single point, 10 runs (12 atoms): from 10 s (168 k-points, light settings) to 34 s (168 k-points, spin-polarised, light settings) on 4 vCPUs (AMD EPYC), summing to 3.2 min.", "Our DFT code, r²SCAN single point, 3 runs (spin-polarised, light settings): from 9 s (12 atoms, 168 k-points) to 27 s (24 atoms, 96 k-points) on 16 vCPUs (AMD EPYC), summing to 57 s.", "Our DFT code, r²SCAN relaxation, 2 runs (12 atoms): 12 s (200 k-points, 7 steps) and 14 s (420 k-points, 4 steps) on 16 vCPUs (AMD EPYC).", "Our DFT code, r²SCAN single point with band energies (12 atoms, 224 k-points, bands at 198 k-points): 11 s on 16 vCPUs (AMD EPYC).", "Our DFT code, r²SCAN single point with density of states (12 atoms, 108 k-points, 864-point k-mesh for the density of states): 9 s on 16 vCPUs (AMD EPYC).", "Our DFT code, r²SCAN+SOC single point with density of states (12 atoms, 108 k-points, 864-point k-mesh for the density of states): 25 s on 16 vCPUs (AMD EPYC).", "Together these used 48 vCPU-minutes."]}}